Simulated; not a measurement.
{"formula": "Sr2PbGe2", "space_group": "Cmmm", "property": "plasma frequency and Fermi velocity", "method": {"name": "r²SCAN", "program": "The DFT code and BoltzTraP2 26.3.1", "known_error": "In our tests on 28 metals, its plasma frequencies missed the measured ones by 13% in the median and were mostly too high, most of all in the magnets Fe and FeSn, at 1.7 and 2.6 times the measured."}, "notes": ["BoltzTraP2 interpolated the bands from 622 irreducible k-points. The sums over the Fermi surface are at 300 K, without spin–orbit coupling. The plasma frequency is Drude's, unscreened. All electrons are taken to have one mean free path λ, which isn't calculated. Correlations that make electrons heavier are left out."], "structure": {"cell": {"a": 4.017, "b": 15.405, "c": 4.696}, "sites": [["Sr", "4i", 0, 0.1316, 0], ["Pb", "2c", 0.5, 0, 0.5], ["Ge", "4j", 0, 0.2985, 0.5]], "relaxed_in": "r²SCAN", "starting_structure": "a calculated one from the Materials Project"}, "values": {"plasma_frequency_eV": 4.06, "rms_fermi_velocity_1e5_m_per_s": 7.38, "resistivity_times_mean_free_path_1e-16_ohm_m2": 24.3, "lowest_plasma_frequency_eV": 3.74, "highest_plasma_frequency_eV": 4.6, "resistivity_times_mean_free_path_along_best_axis_1e-16_ohm_m2": 20.4, "resistivity_times_mean_free_path_along_worst_axis_1e-16_ohm_m2": 31.1}, "ground_state": {"method": "r²SCAN", "program": "dft", "energy_above_hull_meV_per_atom": 0, "magnetic_order": "none"}, "notes_on_the_results": {"notes": ["The plasma frequency is 4.60 eV along a, 3.77 along c and 3.74 along b, with a root mean square of 4.06. On their own k-mesh, these sums have 0.34 states per eV and atom at the Fermi level.", "The resistivity times λ is 20.4 × 10⁻¹⁶ Ω m² along a, 23.6 along c and 31.1 along b, with a harmonic mean of 24.3."]}, "run_times": {"this_property": ["r²SCAN single point with band energies (5 atoms, 336 k-points, bands at 99 k-points): 13 s on 4 vCPUs (AMD EPYC).", "r²SCAN single point with band energies, 4 runs (5 atoms, 336 k-points): from 6 s (bands at 268 k-points) to 14 s (bands at 320 k-points) on 16 vCPUs (AMD EPYC), summing to 41 s.", "BoltzTraP2, band interpolation and Boltzmann transport, 3 runs (5 atoms, 4 bands): from 8 s (268 irreducible k-points) to 9 s (622 irreducible k-points) on 4 vCPUs (AMD EPYC), summing to 26 s.", "Together these used 14 vCPU-minutes."]}}